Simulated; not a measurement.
{"formula": "TiCu", "space_group": "P4/nmm", "property": "optical response and colour of a metal", "method": {"name": "r²SCAN", "program": "dft", "known_error": "In our tests on 21 metals, its reflectance near 633 nm missed the measured one by 4 percentage points in the median, but by 19 to 28 in copper, TiN and AuAl₂, and in an earlier test by 38 in VN."}, "notes": ["The spectrum is that of independent particles, without local fields or spin–orbit coupling. The free electrons' damping isn't calculated, but taken as 0.1 eV. The transitions between bands are smeared by 0.1 eV, and their lifetimes, which would smooth peaks and dips, are left out.", "A reflectance is a flat surface's at normal incidence, and the colour is that of its mirror reflection in daylight. They and ε are means over polarisations. The film is free-standing and has that mean ε, and the sunlight is AM1.5G. The sphere is far smaller than the wavelength, and a value for a range is a mean over photon energy. The dip is the lowest clear local minimum from 390 to 750 nm, and its place is only rough.", "r²SCAN puts the filled d bands of Cu too high, so any transitions from them begin too low, in a true metal by some tenths of an eV.", "The lowest plasmon is taken as the first energy at which ε₁ rises through zero with an ε₂ under 2, or under 5 if that zero is sharp. The strongest peak of energy loss can lie far higher. Over 8 eV ε₁ often grazes zero, so the plasmon can be many eV wide, and another zero could have counted. Its energy hasn't been tested against measurement."], "caution": "The crystal's structure or ground state is in some doubt; see the notes after the results.", "values": {"unscreened_plasma_energy_of_free_electrons_eV": 4.31, "least_unscreened_plasma_energy_over_polarisations_eV": 3.64, "polarisation_of_plasmon_and_onset": "across c", "lowest_plasmon_eV": 15.11, "interband_onset_eV": null, "reflectance_percent": {"450 nm": 53, "550 nm": 65, "633 nm": 60, "650 nm": 60}, "permittivity_at_633_nm": {"ε1": 2.8, "ε2": 32}, "dip_in_reflectance": {"wavelength_nm": 420, "reflectance_percent": 45}, "interband_ε2": {"0.5 eV": 7.9, "0.75 eV": 14, "1 eV": 23, "1.25 eV": 31, "1.5 eV": 31, "2 eV": 32, "3 eV": 13, "5 eV": 10}, "colour_CIELAB": {"L*": 83, "a*": -6, "b*": 8, "C*": 10}, "sunlight_absorbed_by_an_opaque_piece_percent": 43, "daylight_through_a_10_nm_film_percent": 15, "width_of_hyperbolic_range_eV": 0.0, "absorption_of_a_small_sphere_in_water_um2_per_um3": {"400 to 700 nm": 14, "700 to 1350 nm": 3.5}, "mean_interband_ε2_from_800_to_2500_nm": 22}, "structure": {"origin_choice": 2, "cell": {"a": 3.1, "c": 5.868}, "sites": [["Ti", "2c", 0.25, 0.25, 0.1459], ["Cu", "2c", 0.25, 0.25, 0.6092]], "relaxed_in": "r²SCAN", "starting_structure": "a measured one from the Crystallography Open Database"}, "ground_state": {"method": "r²SCAN", "program": "dft", "energy_above_hull_meV_per_atom": 0, "magnetic_order": "none"}, "notes_on_the_results": {"notes": ["The free electrons' plasma energy is 4.31 eV (4.6 across c and 3.6 along c). The plasmon is given for light polarised across c, where the crystal conducts best. That polarisation's ε₁ first rises through zero at 0.77 eV, but with an ε₂ of 22 that is too damped to count as a plasmon. The lowest zero that is sharp, or has little loss, is the plasmon at 15.11 eV. By axis, the lowest plasmons are: none under 8 eV (a zero at 0.77 eV is too damped) across c and 7.95 eV (a zero at 0.61 eV is too damped) along c.", "Up to 8 eV, the mean ε₂ of the transitions between bands has local peaks of 34 at 1.8 eV, 16 at 3.6 eV and 11 at 5.2 eV. For light polarised across c, the ε₂ of the transitions between bands is already over 1 at 0.3 eV, the lowest energy that is looked at, so no onset is given. A clear window, in which it stays under 1 just above the plasmon, is looked for only where the plasmon lies under 5 eV.", "At 633 nm, by axis, ε is 5.1 + 32i across c and −1.7 + 34i along c. Depending on the polarisation, it reflects 59% across c and 62% along c, a contrast of 4 points by the unrounded values.", "Between 0.5 and 5 eV, a small sphere of it in water absorbs with its most prominent peak at 4.64 eV, where its cross-section for each volume is 59 μm² per μm³ and ε is −3.2 + 7.1i for the polarisation that absorbs most. The sphere's plasmon needs ε₁ near −3.5 and a small ε₂.", "From 3.63 eV to 4.04 eV, ε₁ is negative for one polarisation and positive for another, and that is the widest of several such stretches. But to count as hyperbolic it has to be larger in size than ε₂ in both, and no such range is 0.05 eV wide. Within that stretch it comes nearest at 3.80 eV, where ε is 0.74 + 13i across c and −7.4 + 18i along c.", "The remaining notes are on the crystal's structure and ground state.", "Learned potentials relaxed some other structures of this formula and put them higher, and DFT didn't calculate them, so one may still be lower."]}, "run_times": {"this_property": ["r²SCAN single point with independent-particle optics (4 atoms, 980 k-points, 29 empty bands): 8.0 min on 4 vCPUs (Intel Xeon)."]}}